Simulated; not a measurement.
{"film": "porous organosilicate glass (SiCOH) with two methyl groups to three Si", "guest": "Y", "method": "Plane-wave PAW DFT in our DFT code, at Γ, in fixed periodic cells with one added atom of the guest. Many starts were proposed by a learned potential, and r²SCAN found every structure here, with a cutoff of 330 eV, coarse grids and a held total spin. Energies are single points at those structures, with a free spin and the program's search for lower electronic states, in r²SCAN, r²SCAN+rVV10 and PBEsol at 570 eV, and in HSE06 and DD-PBE0 at 510 eV. (The cutoffs are smooth, and the program's warnings quote their upper ends, 10% higher.) Another method may prefer another site, spin or path than r²SCAN's. DD-PBE0 is PBE0 with 1/ε∞ of exact exchange, here 0.54. A full shell with a wide gap was tested for a magnetic state only in r²SCAN. There is no spin–orbit coupling, and no thermal or zero-point term. A cell's highest filled and lowest empty Kohn–Sham levels are given where they lie at the guest, shifted for its images, which can put them outside the gap.", "cells": "The film is modelled by 5 periodic cells, with no surface, which were chosen from 12 for a low energy and a wide gap. Each was built from chosen groups, with no dangling bond, by Wooten, Winer and Weaire's bond switching on our own rough springs, at a chosen 1.12 g/cm³ and around a pore about 1 nm wide, so its chemistry is assumed, and a deposited film has more defects. The learned potential PET-MAD-S 1.6 then relaxed each, with or without a brief anneal, and kept whichever of 50 or more local disturbances lowered it, and r²SCAN+rVV10 relaxed it to zero stress. This record uses 3 of them.", "check_against_measurements": "We found no measured energy of solution or charge level to check these against. Ten ions' bonds in silica, two silicate glasses and As₂Se₃ were a mean of 3.7% from those in X-ray absorption, and mostly too long, which missed our mark of 3%. The measured ions have compensating charges nearby, which these lack, and six are in a glass of another composition.", "known_errors": "Cells scatter by a median 0.14 eV, and in 10 trials another seed's first search moved the stablest energy by a mean of 0.15 eV (each about 6% of a typical one), and at worst by 0.65 eV. In cells four times as large, 9 energies at charge +1 moved by a mean of 0.02 eV (about 1%), 16 at +2 by 0.10 eV (2%), and 10 at higher charges by 0.25 eV (5%), and at worst by 0.53 eV. About a tenth of charged sites have a potential that is centred away from the guest, and can be further off. VASP's r²SCAN, at the same structures, differed from 21 energies of solution by a mean of 0.04 eV (1.5%). A search twice as hard found a site over 0.1 eV lower for 16 of 81 charges, and ended that much higher for 3. Real films have rarer and deeper sites, and other defects, than a few small cells do, and their density may differ.", "film_alone": {"atoms_in_a_cell": {"Si": 27, "C": 18, "O": 45, "H": 54}, "density_g_per_cm3": 1.29, "r²SCAN_permittivity_at_Γ_as_a_median_of_three_cells": {"static": 2.59, "optical": 1.85}, "gap_at_Γ_eV": {"r²SCAN": 6.39, "r²SCAN+rVV10": 6.26, "PBEsol": 5.65, "HSE06": 7.02, "DD-PBE0": 10.24}}, "definitions": "An energy of solution is that of moving one atom from its own crystal (hcp Y, relaxed in each semilocal method on a dense mesh), or from the vacuum, to the lowest site found in a cell. Any electrons go to or from the middle of that method's gap. A real contact sets another Fermi level, and each eV higher adds the charge × 1 eV, so a negative energy needn't mean that the metal dissolves. A charge is the whole cell's, and needn't be the guest's oxidation state. Its images are corrected by Kumagai and Oba's scheme. Charges from 0 to +2 were tried. A learned potential relaxed over 100 starts in a cell, in its voids and its bonds, and at each charge r²SCAN relaxed the lowest few and some others. The guest replaces no atom, so a slow reaction with the film could end lower. A charge has values only if r²SCAN leaves no loose electron, hole or spin in the film in at least half of the cells, though the film's own bonds may take up or give a pair of electrons. A level under 0 or over the gap lies in a band. Two of the film's atoms count as bonded up to 0.33 Å over their covalent radii's sum, unless both are Si, Ge, B or P and they share two or more N, O or C neighbours. A bond is listed as broken or made only if their distance also changes by over 0.5 Å, and a metal's contacts with metals, Si or Ge aren't listed.", "stablest_charge_at_mid-gap": {"r²SCAN": "+1", "r²SCAN+rVV10": "+1", "PBEsol": "+1", "HSE06": "+1", "DD-PBE0": "+1"}, "its_mean_energy_of_solution_eV": {"from_its_crystal": {"r²SCAN": -1.02, "r²SCAN+rVV10": -1.09, "PBEsol": -0.95}, "from_the_free_atom": {"r²SCAN": -5.13, "r²SCAN+rVV10": -5.43, "PBEsol": -5.56, "HSE06": -5.26, "DD-PBE0": -5.58}}, "references'_moments_μB": {"the_free_atom": 1.0, "an_atom_of_its_crystal": {"r²SCAN": 0.7, "r²SCAN+rVV10": 0.6, "PBEsol": 0.0}}, "mean_charge_levels_over_the_valence_edge_eV": {"r²SCAN": {"+2/+1": 1.08, "+1/0": 4.85}, "r²SCAN+rVV10": {"+2/+1": 1.14, "+1/0": 4.82}, "PBEsol": {"+2/+1": 0.77, "+1/0": 4.54}, "HSE06": {"+2/+1": 1.73, "+1/0": 5.57}, "DD-PBE0": {"+2/+1": 4.07, "+1/0": 7.75}}, "methods_agree_on": {"the_stablest_charge": true, "the_sign_from_its_crystal": true, "the_sign_from_the_free_atom": true}, "by_charge": {"0": {"mean_from_its_crystal_eV": {"r²SCAN": 0.64, "r²SCAN+rVV10": 0.6, "PBEsol": 0.76}, "mean_from_the_free_atom_eV": {"r²SCAN": -3.47, "r²SCAN+rVV10": -3.74, "PBEsol": -3.85, "HSE06": -3.2, "DD-PBE0": -2.94}, "r²SCAN_lowest_sites": {"cell 1": {"from_its_crystal_eV": 0.6, "film's_bonds_changed": {"broken": {"Si–O": 2}}, "neighbours_Å": "O 2.09, O 2.10, O 2.30, O 2.38, O 2.44, O 2.58", "guest's_Bader_charge_e": 2.28, "cell's_moment_μB": 1.0, "guest's_Hirshfeld_moment_μB": 0.02, "highest_filled_level": {"over_the_film's_valence_edge_eV": 4.26, "share_on_the_guest": 0.0}, "lowest_empty_level": {"over_the_film's_valence_edge_eV": 6.12, "share_on_the_guest": 0.01}, "atoms_within_3.6_Å_of_the_guest_xyz": "O -1.18 1.19 1.25; O -0.06 -2.10 0.11; O 2.26 0.29 -0.33; O 0.59 1.53 -1.72; O -1.07 -0.26 -2.18; O 1.54 0.14 2.07; Si -0.60 1.23 -2.81; Si 2.90 0.12 1.16; Si 2.38 1.33 -1.81; Si -1.64 0.82 2.72; Si -0.34 -3.29 -0.90; O -3.30 -1.21 0.35; O -2.21 -0.72 2.71"}, "cell 2": {"from_its_crystal_eV": 0.76, "film's_bonds_changed": {"broken": {"Si–O": 2}}, "neighbours_Å": "O 2.05, O 2.14, O 2.29, O 2.32, O 2.60, O 2.61", "guest's_Bader_charge_e": 2.28, "cell's_moment_μB": 1.0, "guest's_Hirshfeld_moment_μB": 0.02, "highest_filled_level": {"over_the_film's_valence_edge_eV": 4.44, "share_on_the_guest": 0.0}, "atoms_within_3.6_Å_of_the_guest_xyz": "O 0.42 -1.96 -0.45; O -1.39 0.96 -1.32; O -0.06 -0.29 2.27; O 1.24 1.56 1.17; O 2.37 0.64 -0.86; O -2.51 -0.66 0.21; Si -2.85 0.38 -1.05; Si 2.50 1.94 0.19; Si 0.97 1.12 2.90; Si -0.81 -1.44 3.18"}, "cell 3": {"from_its_crystal_eV": 0.55, "film's_bonds_changed": {"broken": {"Si–O": 3, "C–H": 2}, "made": {"Si–C": 1, "Si–H": 1, "Si–O": 1, "C–H": 1}}, "neighbours_Å": "O 2.08, O 2.09, O 2.48, O 2.50", "guest's_Bader_charge_e": 1.72, "cell's_moment_μB": 1.0, "guest's_Hirshfeld_moment_μB": 0.63, "highest_filled_level": {"over_the_film's_valence_edge_eV": 5.0, "share_on_the_guest": 0.52}, "atoms_within_3.6_Å_of_the_guest_xyz": "O -1.99 0.45 0.42; O 1.07 -1.77 0.33; O 1.57 1.79 0.69; O 0.60 1.87 -1.55; H -0.85 1.52 2.67; Si 1.80 2.64 -0.71; Si -0.20 1.68 -2.99; Si 1.52 2.04 2.33; O -1.76 1.50 -2.64; H 0.48 -0.63 -3.47; Si -3.54 0.37 0.05; Si 2.16 -2.60 1.14"}}}, "+1": {"mean_from_its_crystal_eV": {"r²SCAN": -1.02, "r²SCAN+rVV10": -1.09, "PBEsol": -0.95}, "mean_from_the_free_atom_eV": {"r²SCAN": -5.13, "r²SCAN+rVV10": -5.43, "PBEsol": -5.56, "HSE06": -5.26, "DD-PBE0": -5.58}, "r²SCAN_lowest_sites": {"cell 1": {"from_its_crystal_eV": -1.06, "charge_correction_in_that_eV": 0.52, "film's_bonds_changed": {"broken": {"Si–O": 2, "C–H": 1}, "made": {"Si–C": 1, "Si–H": 1}}, "neighbours_Å": "O 2.03, O 2.04, O 2.51, O 2.67, O 2.73, O 2.78, O 2.87", "guest's_Bader_charge_e": 2.29, "cell's_moment_μB": 0, "atoms_within_3.6_Å_of_the_guest_xyz": "O -0.74 0.12 -1.89; O 0.97 1.79 0.10; O 1.79 -1.47 0.97; O -1.73 0.20 2.03; O 2.04 -1.12 -1.42; O -0.83 -2.65 0.05; O 0.67 -0.08 2.79; Si 1.34 -1.54 2.54; Si 2.74 -2.01 -0.25; Si -0.41 0.47 -3.43; Si -0.80 0.34 3.42; Si 2.03 2.94 -0.31"}, "cell 2": {"from_its_crystal_eV": -0.85, "charge_correction_in_that_eV": 0.6, "film's_bonds_changed": {"broken": {"Si–O": 3, "Si–C": 1, "C–H": 1}, "made": {"Si–Si": 1, "Si–C": 1, "Si–O": 1, "C–H": 1}}, "neighbours_Å": "O 2.05, O 2.07, O 2.40, O 2.51, O 2.55, H 2.81, O 2.85", "cell's_moment_μB": 0, "atoms_within_3.6_Å_of_the_guest_xyz": "O -0.86 1.77 0.58; O -0.84 -1.58 1.04; O -1.24 -0.12 -2.05; O 2.14 -1.04 0.79; O 1.07 0.95 -2.10; H 0.01 0.26 2.80; O 1.17 -2.31 -1.17; H 1.40 1.33 2.47; C 1.08 0.41 2.95; Si -0.16 0.56 -3.17; Si 2.58 -2.16 -0.35; Si 2.13 -1.03 2.47; Si -1.55 -3.00 0.82"}, "cell 3": {"from_its_crystal_eV": -1.14, "charge_correction_in_that_eV": 0.54, "film's_bonds_changed": {"broken": {"Si–O": 3, "C–H": 2}, "made": {"Si–C": 1, "Si–H": 1, "Si–O": 1, "C–H": 1}}, "neighbours_Å": "O 2.04, O 2.07, O 2.51, O 2.52, O 2.54, O 2.58", "guest's_Bader_charge_e": 2.27, "cell's_moment_μB": 0, "lowest_empty_level": {"over_the_film's_valence_edge_eV": 5.07, "share_on_the_guest": 0.41}, "atoms_within_3.6_Å_of_the_guest_xyz": "O -1.92 0.27 0.66; O 0.66 -1.96 0.03; O 1.09 1.50 -1.70; O -1.05 0.36 -2.26; O 0.94 2.28 0.62; O 1.65 0.32 1.96; Si 1.27 1.92 2.20; Si 0.26 1.00 -3.04; H -0.98 1.22 2.85; Si 1.64 2.79 -0.80; Si -3.47 0.15 0.22; Si 1.74 -2.99 0.67"}}}, "+2": {"mean_from_its_crystal_eV": {"r²SCAN": 1.1, "r²SCAN+rVV10": 0.89, "PBEsol": 1.11}, "mean_from_the_free_atom_eV": {"r²SCAN": -3.01, "r²SCAN+rVV10": -3.44, "PBEsol": -3.5, "HSE06": -3.48, "DD-PBE0": -4.52}, "r²SCAN_lowest_sites": {"cell 1": {"from_its_crystal_eV": 0.98, "charge_correction_in_that_eV": 2.1, "film's_bonds_changed": "none", "neighbours_Å": "O 2.40, O 2.42, H 2.49, O 2.53, O 2.54, H 2.67, O 2.79, O 2.79", "guest's_Bader_charge_e": 1.75, "cell's_moment_μB": 1.0, "guest's_Hirshfeld_moment_μB": 0.7, "highest_filled_level": {"over_the_film's_valence_edge_eV": 1.9, "share_on_the_guest": 0.62}, "lowest_empty_level": {"over_the_film's_valence_edge_eV": 3.57, "share_on_the_guest": 0.64}, "atoms_within_3.6_Å_of_the_guest_xyz": "O -1.22 -1.67 -1.22; O -2.14 0.57 0.97; H -0.67 2.28 -0.77; O 1.00 -2.31 -0.26; O 1.77 0.71 -1.68; H 0.50 2.56 0.60; O -0.45 -2.11 1.77; O -0.32 0.89 2.63; C 0.28 2.74 -0.46; Si 1.00 -2.73 1.36; Si -0.13 -2.93 -1.34; Si -1.94 0.58 2.64; Si 1.71 2.38 -1.59; O 2.21 0.60 2.74"}, "cell 2": {"from_its_crystal_eV": 1.04, "charge_correction_in_that_eV": 2.09, "film's_bonds_changed": "none", "neighbours_Å": "O 2.41, O 2.47, O 2.48, O 2.49, O 2.50, O 2.52, O 2.54, O 2.76", "guest's_Bader_charge_e": 1.73, "cell's_moment_μB": 1.0, "guest's_Hirshfeld_moment_μB": 0.65, "highest_filled_level": {"over_the_film's_valence_edge_eV": 2.27, "share_on_the_guest": 0.61}, "lowest_empty_level": {"over_the_film's_valence_edge_eV": 3.72, "share_on_the_guest": 0.57}, "atoms_within_3.6_Å_of_the_guest_xyz": "O 0.90 1.31 1.81; O -1.11 -2.08 0.71; O -0.33 -0.76 -2.33; O 0.84 -1.17 2.03; O -2.50 -0.12 0.09; O 2.24 0.24 -1.13; O -1.38 1.39 -1.61; O 1.23 2.43 -0.46; Si -0.60 0.77 -2.89; Si 0.67 0.17 2.99; Si 0.14 -2.63 1.65; Si -2.74 1.34 -0.66; Si 1.94 1.74 -1.75; Si -2.71 -1.69 0.53; Si 1.42 2.74 1.16; O 0.83 1.54 -2.92; O -0.90 0.27 3.34; H -1.99 2.59 1.31"}, "cell 3": {"from_its_crystal_eV": 1.27, "charge_correction_in_that_eV": 2.06, "film's_bonds_changed": {"broken": {"Si–O": 1}}, "neighbours_Å": "O 2.00, O 2.38, O 2.41, O 2.44, O 2.44, O 2.46, O 2.54", "guest's_Bader_charge_e": 2.27, "cell's_moment_μB": 1.0, "guest's_Hirshfeld_moment_μB": 0.01, "highest_filled_level": {"over_the_film's_valence_edge_eV": -0.63, "share_on_the_guest": 0.0}, "lowest_empty_level": {"over_the_film's_valence_edge_eV": 1.94, "share_on_the_guest": 0.01}, "atoms_within_3.6_Å_of_the_guest_xyz": "O -0.08 1.58 1.22; O -1.56 -1.43 1.08; O -0.74 0.03 -2.29; O 0.81 -2.06 1.02; O 2.39 -0.28 0.42; O 1.59 0.53 -1.79; O -2.47 0.21 -0.54; Si -0.62 -2.71 1.56; Si 2.37 -1.61 1.42; Si 0.71 0.04 -3.12; Si 3.04 0.38 -0.97; Si -2.32 0.58 -2.16; Si -3.08 -0.93 0.53; Si -0.53 2.13 2.67"}}}}, "doubts": ["The cells are too small for a higher charge, which may be stabler."], "run_times": ["the guest's starting places, by geometry alone, 3 runs: 16 to 52 s each on 4 vCPUs (Intel Xeon).", "relaxations with a learned potential, and not DFT, 18 runs (145 atoms): 6 to 44 s each on one shared H100.", "relaxations at each charge, in r²SCAN at the searches' cutoff, in our DFT code, 3 runs (145 atoms): 1,936 to 2,423 s each on 16 vCPUs (AMD EPYC 9755, Intel Xeon 6975P-C).", "single points in r²SCAN, then r²SCAN+rVV10, then PBEsol, with the search for lower states, in our DFT code, 12 runs (144 to 145 atoms): 53 to 259 s each on 8 vCPUs (AMD EPYC, AMD EPYC 9755).", "single points in HSE06, then DD-PBE0, with the search for lower states, in our DFT code, 3 runs (144 atoms): 16 to 21 s each on one H200.", "relaxations at each charge, in r²SCAN at the searches' cutoff, in our DFT code, 3 runs (145 atoms): 471 to 839 s each on 4 vCPUs (AMD EPYC 9755).", "single points in HSE06, then DD-PBE0, with the search for lower states, in our DFT code, 9 runs (145 atoms): 30 to 37 s each on one H100.", "relaxations of the film with the guest taken out, in r²SCAN at the searches' cutoff, in our DFT code, 3 runs (144 atoms): 793 to 1,019 s each on 4 vCPUs (AMD EPYC 9755).", "single points in r²SCAN, with the search for lower states, in our DFT code, 3 runs (144 atoms): 130 to 289 s each on 8 vCPUs (AMD EPYC 9755).", "the free atom in r²SCAN, in our DFT code (1 atoms): 145 s on 8 vCPUs (AMD EPYC).", "the free atom in r²SCAN+rVV10, in our DFT code (1 atoms): 207 s on 8 vCPUs (AMD EPYC).", "the free atom in PBEsol, in our DFT code (1 atoms): 84 s on 8 vCPUs (AMD EPYC).", "the free atom in HSE06, in our DFT code (1 atoms): 171 s on 8 vCPUs (AMD EPYC).", "the free atom in DD-PBE0, in our DFT code (1 atoms): 1,680 s on 8 vCPUs (Intel Xeon).", "the guest's own crystal, relaxed in r²SCAN, in our DFT code (2 atoms): 64 s on 8 vCPUs (AMD EPYC).", "the guest's own crystal, relaxed in r²SCAN+rVV10, in our DFT code (2 atoms): 63 s on 8 vCPUs (AMD EPYC).", "the guest's own crystal, relaxed in PBEsol, in our DFT code (2 atoms): 26 s on 8 vCPUs (AMD EPYC)."]}